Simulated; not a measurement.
{"formula": "PbRu2O6", "space_group": "P-31m", "property": "effective masses", "method": {"name": "r²SCAN without spin–orbit coupling or phonons, as the bare bands' conductivity masses, averaged over each edge's carriers at 300 K", "program": "The DFT code and BoltzTraP2 26.3.1", "known_error": "We have no test on magnets, whose masses depend strongly on the functional."}, "notes": ["A carrier's mass is the harmonic mean over directions.", "The distance to the next band is the least at one k-point, among the states within 0.1 eV of the edge.", "Spin–orbit coupling on its heavy atoms can change the masses markedly.", "The moments are held in their order, which a real crystal may have lost at 300 K. Another order, even of nearly the same energy, can halve or double a heavy mass.", "The remaining notes are on the crystal's structure and ground state.", "The magnetic orders were compared without spin–orbit coupling, which is strong on Ru, and can change which is lowest.", "r²SCAN can choose the wrong magnetic order, or give one to a crystal that really has none."], "caution": "Some of these results are doubtful; see the notes after them.", "structure": {"cell": {"a": 5.236, "c": 5.125}, "sites": [["Pb", "1a", 0, 0, 0], ["Ru", "2d", "1/3", "2/3", 0.5], ["O", "6k", 0.3805, 0, 0.2952]], "relaxed_in": "r²SCAN", "starting_structure": "a calculated one from the Open Quantum Materials Database"}, "values": {"electron_mass_mₑ": 1.2, "electron_masses_by_direction_mₑ": {"in the ab plane": 2.3, "along c": 0.6}, "electron_density_of_states_mass_mₑ": 4.0, "effective_density_of_conduction_states_at_300_K_per_cm3": 2e+20, "distance_to_the_next_conduction_band_of_its_spin_eV": 0.09, "hole_mass_mₑ": 0.72, "hole_masses_by_direction_mₑ": {"in the ab plane": 0.79, "along c": 0.63}, "hole_density_of_states_mass_mₑ": 0.7, "effective_density_of_valence_states_at_300_K_per_cm3": 1.5e+19, "distance_to_the_next_valence_band_of_its_spin_eV": 0.38}, "ground_state": {"method": "r²SCAN", "program": "dft", "energy_above_hull_meV_per_atom": 0, "magnetic_order": "antiferromagnetic"}, "notes_on_the_results": {"notes": ["The gap of these bands, 0.69 eV, is well under HSE06's, 1.28, so their edges may be other states than the real ones, or have other shapes.", "The magnetic cell is twice as large as the crystal's primitive cell. That folds the bands, so the next band can be the same one, brought from another wavevector.", "The remaining notes are on the crystal's structure and ground state.", "Without a U, the gap in r²SCAN of a compound with moments on an open d shell can be several times too narrow."]}, "run_times": {"this_property": ["r²SCAN single point with band energies, 5 runs (18 atoms, 196 k-points, spin-polarised): from 20 s (bands at 201 k-points) to 69 s (bands at 320 k-points) on 16 vCPUs (Intel Xeon), summing to 2.7 min.", "BoltzTraP2, band interpolation and Boltzmann transport (18 atoms, 18 bands, 445 irreducible k-points): 6 s on 4 vCPUs (AMD EPYC).", "Together these used 44 vCPU-minutes."]}}